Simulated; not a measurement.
{"formula": "SnNb2O6", "space_group": "C2/c", "property": "point defect", "of": {"defect": "Ni on Nb's site"}, "method": {"name": "HSE06 supercell at one k-point, with the atoms held where r²SCAN left them after a search in PBEsol, and corrected for its size", "program": "VASP 6.6.1, with our DFT code for the band gap and the permittivities, and pydefect 0.10.1 for the correction", "known_error": "Twelve levels of V to Ni in five semiconductors, none an oxide or halide, lay 0.2 eV too near the valence band on average and up to 0.75."}, "notes": ["Charges from +1 to −4 were calculated, in a supercell of 72 atoms whose images lie 10.4 Å apart. There, at one mean-value k-point, away from Γ, VASP relaxed 26 defect structures with PBEsol, and then, with r²SCAN, the best at each charge that the defect held. A relaxation stops, often at its first step in the second functional, once it is predicted to gain under 4 meV more in the first or 8 meV in the second, and that gain is counted. One that runs out of steps may have up to 50 meV left. The size correction (after Kumagai and Oba) uses a static permittivity of 20 to over 200 by axis.", "VASP then ran HSE06 on four of the defect's structures and on the perfect cell, with the atoms held. Those are the states that were stable in r²SCAN or might become so, and the hybrid hasn't tested any other charge. The valence-band top is the perfect cell's highest level, moved by r²SCAN's step from its k-point to the true top, and the gap of 2.5 eV is HSE06's by our DFT code. These values leave out spin–orbit coupling, which hardly changes the ground state's gap.", "Where Ni has a partly filled d or f shell, its levels are less sure, since its structures and spins are r²SCAN's, and a hybrid too can misplace such a shell.", "Only the nearest neighbours are listed, so longer bonds may be left out.", "In such a compound of Nb, HSE06's gap may be too wide as well as too narrow, and the levels' depths err with it.", "The remaining notes are on the crystal's structure and ground state.", "The gap in r²SCAN is typically 20 to 30% too narrow, by our tests."], "caution": "Some of these results are doubtful; see the notes after them.", "values": {"host_band_gap_eV": 2.5, "stable_charges": [0, -1, -2, -3], "further_charges_may_be_stable": true, "transition_levels": [{"charges": "0/-1", "above_valence_band_eV": null, "below_conduction_band_eV": null}, {"charges": "-1/-2", "above_valence_band_eV": null, "below_conduction_band_eV": null}, {"charges": "-2/-3", "above_valence_band_eV": 0.46, "below_conduction_band_eV": 2.04}]}, "structure": {"cell": {"a": 17.168, "b": 4.892, "c": 5.586, "beta": 91.4}, "sites": [["Sn", "4e", 0, 0.2273, 0.25], ["Nb", "8f", 0.1699, 0.2407, 0.6749], ["O", "8f", 0.0729, 0.0804, 0.5931], ["O", "8f", 0.1435, 0.4605, 0.9267], ["O", "8f", 0.2192, 0.0607, 0.3508]], "relaxed_in": "r²SCAN", "starting_structure": "a measured one from the Crystallography Open Database"}, "ground_state": {"method": "r²SCAN", "program": "our DFT code", "energy_above_hull_meV_per_atom": 0, "magnetic_order": "none"}, "notes_on_the_results": {"notes": ["A carrier is widely spread in the hybrid. In so small a cell its exchange with itself and the size correction then make its level too deep, so that isn't settled. In our tests such acceptors came out 0.15 to 0.35 eV deeper than measured.", "As the Fermi level rises through the gap, the defect's charge goes from 0 to −1, then −2, then −3. (0/−1) isn't settled: at a charge of 0, a further hole may well be held like the one before it, but this method can't show by how much. (−1/−2) isn't settled, and came out 0.27 eV above the valence-band top and 2.23 eV below the conduction-band bottom. (−2/−3) lies 0.46 eV above the valence-band top and 2.04 eV below the conduction-band bottom. It isn't known whether the defect can turn positive.", "Counting from the valence-band top, the study from r²SCAN's energies, in the same gap, has (+1/−2) unsettled at 0.16 eV; (−2/−3) at 0.36 eV. Not all of that study's levels are settled.", "At a charge of −3, with two unpaired electrons and 87% of the atoms' spin on one Ni, it has 6 O at 1.97 to 2.10 Å, where Nb had 6 O at 1.84 to 2.20 Å. At a charge of −2, with three unpaired electrons and 62% of the atoms' spin on one Ni, it has 6 O at 1.97 to 2.11 Å, where Nb had 6 O at 1.84 to 2.20 Å. At a charge of −1, with two unpaired electrons and 60% of the atoms' spin on one Ni, it has 6 O at 1.97 to 2.13 Å, where Nb had 6 O at 1.84 to 2.20 Å.", "At a charge of −2, HSE06 leaves a force of 1.2 eV/Å, net of any in the perfect cell, on an atom, so that state might gain up to some tenths of an eV by relaxing. At a charge of −1 and −2 a carrier has a wide orbital, which in so small a cell gains up to 0.14 eV too much by exchange with itself, so it may be bound that much less."]}, "run_times": {"this_property": ["Our DFT code, r²SCAN single point (18 atoms, 36 k-points): 10 s on 4 vCPUs (Intel Xeon Platinum 8488C).", "Our DFT code, HSE06 single point with band energies (18 atoms, 36 k-points, bands at 3 k-points): 58 s on 16 vCPUs (AMD EPYC).", "Our DFT code, r²SCAN single point with band energies (18 atoms, 100 k-points, bands at 4 k-points): 18 s on 4 vCPUs (AMD EPYC 9R45).", "Our DFT code, r²SCAN DFPT Γ-point phonons, permittivity and Born charges with their ground state (18 atoms, 72 k-points, 72-point k-mesh for the density and further k-points of its own for the field's response): 53 s on 16 vCPUs (Intel Xeon).", "Our DFT code, r²SCAN DFPT Γ-point phonons with their ground state (18 atoms, 270 k-points): 3.0 min on 16 vCPUs (Intel Xeon).", "pydefect, finite-size charge corrections, 30 runs: 2 to 4 s each on 4 vCPUs, summing to 71 s.", "Its runs, timed or not, include those on the perfect crystal, and the semilocal search for the defect's structures."]}}